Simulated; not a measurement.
{"formula": "Tl2BaI4", "space_group": "Cmmm", "property": "refractive index and optical absorption", "method": {"name": "r²SCAN with spin–orbit coupling, by independent particles, with the shift that would give HSE06's gap without the coupling, and without excitons, local fields or phonons", "program": "dft", "known_error": "In our tests it missed 15 measured gaps of compounds of Tl, Pb or Bi by 0.4 eV on average, mostly too low, and eight refractive indices were 4% too high."}, "notes": ["Each transition is smeared by 0.1 eV, which limits how well an onset is placed.", "In our tests on five halides of Tl or Pb, HSE06's gap with the coupling was 0.4 to 1.0 eV narrower than the measured one.", "The remaining notes are on the crystal's structure and ground state.", "Without spin–orbit coupling, the gap in r²SCAN+rVV10 of a halide of Tl or Pb is typically about 10% too narrow.", "With spin–orbit coupling a gap in r²SCAN+rVV10 is usually too narrow, so it needn't be nearer the real one than the gap without."], "values": {"refractive_index_at_long_wavelengths": 2.18, "electronic_permittivity": 4.74, "refractive_index_at_589_nm": 2.37, "refractive_index_at_589_nm_by_polarisation": {"along a": 2.33, "along b": 2.36, "along c": 2.41}, "birefringence_at_long_wavelengths": 0.06, "birefringence_at_589_nm": 0.082, "abbe_number": null, "onset_of_direct_absorption_at_1_per_μm_eV": 2.45, "onset_above_band_gap_eV": 0.28, "onset_of_direct_absorption_at_10_per_μm_eV": 3.17, "direct_absorption_at_589_nm_per_μm": 0, "efficiency_of_an_ideal_solar_cell_0.5_μm_thick_by_direct_absorption_percent": 11.8}, "structure": {"cell": {"a": 9.439, "b": 13.87, "c": 5.076}, "sites": [["Tl", "4e", 0.25, 0.25, 0], ["Ba", "2c", 0.5, 0, 0.5], ["I", "4g", 0.2521, 0, 0], ["I", "4j", 0, 0.2518, 0.5]], "relaxed_in": "r²SCAN+rVV10", "starting_structure": "a calculated one, made by putting other elements into a structure from the Materials Project or the Crystallography Open Database and relaxing it with the learned potential PET-OMat"}, "ground_state": {"method": "r²SCAN+rVV10", "program": "dft", "energy_above_hull_meV_per_atom": 65, "magnetic_order": "none"}, "notes_on_the_results": {"notes": ["Every transition is moved up by 0.26 eV, which without the coupling would make the least direct gap 2.80 eV, as in HSE06. The coupling narrows r²SCAN's least direct gap by 0.44 eV, to 2.10 eV, which the shift makes 2.36 eV. It narrows r²SCAN's band gap by 0.45 eV, and the same change turns the 2.62 eV in HSE06 into 2.17 eV.", "The polarisations' onsets lie close together: their spread, from where one reaches 1 per μm to where all do, is 0.03 eV.", "Up to 9 eV, the mean ε₂, smoothed by 0.1 eV, has peaks of 6.9 at 4.3 eV and 4.4 at 6.9 eV.", "The mean index rises by 0.2135 from 656 to 486 nm, for an Abbe number of 6.4, which doesn't count, since the crystal absorbs at or near those wavelengths.", "Sunlight (AM1.5G) offers 11.2 mA/cm² above the band gap of 2.17 eV, of which a film 500 nm thick on a mirror, with no reflection at its front, absorbs 6.9 by direct transitions. With only the radiative loss of a perfect absorber with that gap, a film's efficiency would be 11.8%.", "Without the coupling, by the same functional and shift, absorption would reach 1 per μm at 3.06 eV, which is 0.44 eV above its band gap of 2.62 eV; the spread between polarisations would be 0.30 eV; the index at 589 nm would be 2.26; the Abbe number would be 10.6; a film's efficiency would be 4.1%."]}, "run_times": {"this_property": ["r²SCAN single point, 2 runs (7 atoms): 10 s (32 k-points) and 23 s (120 k-points) on 4 vCPUs (Intel Xeon).", "r²SCAN single point with band energies, 2 runs (7 atoms, 32 k-points): 22 s (bands at 22 k-points) and 24 s (bands at 59 k-points) on 4 vCPUs (Intel Xeon).", "HSE06 single point with band energies (7 atoms, 45 k-points, bands at 5 k-points): 27 s on 16 vCPUs (Intel Xeon).", "r²SCAN+SOC single point with band energies (7 atoms, 32 k-points, with a search for the band edges over many further k-points): 19 s on 16 vCPUs (Intel Xeon).", "r²SCAN+SOC single point with independent-particle optics (7 atoms, 90 k-points, 2,430-point k-mesh for the optics, 224 bands): 15 min on 16 vCPUs (Intel Xeon).", "r²SCAN single point with independent-particle optics (7 atoms, 90 k-points, 2,430-point k-mesh for the optics, 112 bands): 2.0 min on 16 vCPUs (Intel Xeon).", "r²SCAN single point with independent-particle optics (7 atoms, 54 k-points, 112 bands, k·p interpolation between the k-points): 53 s on 4 vCPUs (Intel Xeon).", "Together these used 4.9 vCPU-hours."]}}